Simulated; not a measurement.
{"step": "CHC* → C2* + H*", "face": "Pt(111)", "about": "Part of a network of reactions for the thermal atomic layer deposition of Pt on itself. The slab was cut from the crystal at rev-vdW-DF2's lattice (a = 3.954 Å), and is 6.8 Å thick, with its lowest 50% of atoms held. In rev-vdW-DF2's tests of this slab with Cl, CO and an adatom, a finer k-mesh than the energies' moved an energy of adsorption by up to 0.02 eV (1.5%), a wider cell (where the site was the same) by 0.03 eV (1.7%), and more held layers by 0.04 eV (2.7%), where the percentages are of those energies' mean size.", "method": "Plane-wave PAW DFT in our DFT code. rev-vdW-DF2 made the structures and vibrations, from starts that learned potentials proposed, and r²SCAN+rVV10, optB88-vdW and RPBE are single points on those structures. optB88-vdW is close kin to rev-vdW-DF2, so their agreement shows little, and RPBE has no dispersion, so it binds large fragments too weakly. A star marks what is adsorbed. Each fragment is alone in its cell on a clean face, where a film that grows is crowded and rough. Energies are electronic, with no zero-point energy unless they say so. The slab is Pt76, with its lowest 38 atoms held, in a cell of 1.29 nm² by 22.5 Å, with a dipole correction. Its k-mesh is 2×2 shifted for structures and 3×3 shifted for energies, which are extrapolated from a Gaussian smearing of 0.2 eV. Each energy had a search for lower electronic states. rev-vdW-DF2's also tested for a magnet, and the other methods have spin only where it found one. Wavenumbers are with the slab held still, so by the reduced mass the stretch of a bond to one of its atoms is too low, by up to about half where that atom is much the lighter. Reactants and products are each at their lowest found, and apart, from runs that aren't among those timed here. Atoms count as bonded within 1.22 times the sum of their covalent radii plus 0.1 Å, and hollows of different stacking aren't told apart.", "search": "The learned potential PET-MAD began 18 scans and 40 guesses with the bonds half made, and refined the lowest, which it also tried at 24 other places. Another learned potential climbed from 32 copies of the lowest tops. DFT tried 2 of the lowest paths, and a lower one may exist. Moves between sites and conformers are taken to be faster than the step. One calculator jumped between all these structures, which is the likely cause of any warning on its trajectory's energy.", "known_errors": ["Against 15 barriers of small molecules on Ru, Rh, Ir and NiAl, derived from measurements (three are those of functionals that match molecular beams, one of them RPBE), the mean absolute error was 0.41 eV (46% of the mean size) in rev-vdW-DF2, 0.50 (55%) in r²SCAN+rVV10, 0.35 (39%) in optB88-vdW and 0.16 (18%) in RPBE. On average rev-vdW-DF2 put the 7 from the gas 0.56 eV (77%) too low, the 5 splittings on the surface 0.29 eV (31%) too low and the 3 recombinations 0.28 eV (22%) too high. In rev-vdW-DF2, 29 differences between them of over 0.2 eV (0.87 on average) were 58% off, and 86% had the right sign. So rev-vdW-DF2 missed our pass mark (0.2 eV and 25%, with differences under 50% off and 85% right in sign). RPBE met it. Trends between faces are barely tested. No measured case had a halogen, a precursor or a large ligand, or was on Mo or a silicide.", "A random 162 steps were searched again on PET-MAD alone, about three times as hard and from another seed. In rev-vdW-DF2 its top was over 0.1 eV lower (about 14% of a typical barrier) in 24, and that much higher in 11. Only 10 of the lower ones were converged saddles that lead to the products, and those were at most 0.5 eV lower.", "As a test of the program alone, VASP made r²SCAN+rVV10 single points on the same structures for 1099 steps of smaller fragments without spin. Its barriers differed from our DFT code's by a mean 0.004 eV (0.6% of their mean size), and by at most 0.03."], "outcome": "The top is a saddle that was converged on DFT's forces, with a negative curvature along its mode. DFT relaxations from its two sides gave the structures before and after it. Those could stop at 0.05 eV/Å, so either may be a shelf and no true minimum.", "top_above_the_reactants_eV": {"rev-vdW-DF2": 1.53, "r²SCAN+rVV10": 1.51, "optB88-vdW": 1.62, "RPBE": 1.62, "range": "0.11 eV, 7% of their mean size (0.11 eV without RPBE)"}, "reaction_energy_eV": {"rev-vdW-DF2": 0.83, "r²SCAN+rVV10": 0.73, "optB88-vdW": 0.92, "RPBE": 0.92, "range": "0.19 eV, 22% of their mean size (0.19 eV without RPBE)", "signs": "agree"}, "rates": {"about": "By transition-state theory, at kT/h over the highest in free energy of the top and the two sides, with no tunnelling, diffusion or count of equivalent paths. Where two fragments meet, a constant is per site, and is to be multiplied by both coverages. The adsorbate's atoms vibrate harmonically on a rigid slab, with imaginary modes and those under 50 cm⁻¹ raised to that, which understates the entropy of what is loosely bound.", "°C": [200, 300, 400], "forward": {"rev-vdW-DF2_zero_point_change_to_the_top_eV": -0.16, "rev-vdW-DF2_prefactor_over_the_top_at_300_°C_per_s": "1.2e+13", "log10_rate_constant_per_s": {"rev-vdW-DF2": [-1.7, 1.0, 2.8], "r²SCAN+rVV10": [-1.4, 1.2, 3.0], "optB88-vdW": [-2.5, 0.3, 2.2], "RPBE": [-2.6, 0.2, 2.2], "range": [1.2, 1.0, 0.8], "range_without_RPBE": [1.1, 0.9, 0.8]}}, "backward": {"rev-vdW-DF2_zero_point_change_to_the_top_eV": 0.0, "rev-vdW-DF2_prefactor_over_the_top_at_300_°C_per_s": "1.4e+13", "log10_rate_constant_per_s": {"rev-vdW-DF2": [5.6, 7.0, 7.9], "r²SCAN+rVV10": [4.8, 6.3, 7.3], "optB88-vdW": [5.7, 7.1, 8.0], "RPBE": [5.7, 7.0, 8.0], "range": [0.9, 0.8, 0.7], "range_without_RPBE": [0.9, 0.8, 0.7]}}}, "in_rev-vdW-DF2": {"apart": {"CHC*": "C to 3 Pt; C to 2 Pt", "C2*": "C to 3 Pt (×2)", "H*": "H to 3 Pt"}, "along_the_path": {"before": {"eV_against_the_top_on_the_structures_mesh": -1.34, "parting_C2–H3_Å": 1.1, "bonded": "C to 3 Pt (×2)"}, "top": {"eV_against_the_top_on_the_structures_mesh": 0.0, "parting_C2–H3_Å": 1.57, "bonded": "C to 3 Pt (×2); H to 1 Pt"}, "after": {"eV_against_the_top_on_the_structures_mesh": -0.5, "parting_C2–H3_Å": 2.64, "bonded": "C to 3 Pt (×2); H to 1 Pt"}}, "at_the_top": {"bonds_to_the_slab_Å": {"C1–Pt(s)": [1.99, 2.14, 2.15], "C2–Pt(s)": [2.0, 2.12, 2.12], "H3–Pt(s)": [1.66]}, "own_bonds_Å": {"C1–C2": 1.36}, "bader_charge_e": -0.39, "bader_charges_e": {"C1": -0.2, "C2": -0.29, "H3": 0.1}, "work_function_eV": {"clean": 5.95, "with_it": 5.76}, "d_band_centre_of_the_bonded_atoms_when_clean_eV": -2.18, "largest_move_of_a_slab_atom_Å": 0.35, "wavenumbers_cm-1": "992i 167 334 362 389 412 472 1320 1828", "structure_Å": "C1 0.00 0.00 1.18; C2 1.35 0.15 1.05; H3 2.68 0.31 1.87; Pt(s) -1.75 -0.21 0.26; Pt(s) 0.80 -1.60 -0.01; Pt(s) 0.41 1.73 -0.01; Pt(s) 3.19 0.36 0.30"}}, "run_times": ["a search for a fragment's poses with the learned potential PET-MAD (79 atoms): 159 s on 16 vCPUs (Intel Xeon).", "a search for a step's saddles with the learned potential PET-MAD (79 atoms): 1,051 s on 16 vCPUs (Intel Xeon).", "rev-vdW-DF2 search for a saddle and its ends in our DFT code, with the learned potential PET-MAD choosing the steps (79 atoms): 1,080 s on 16 vCPUs (Intel Xeon).", "rev-vdW-DF2 relaxation of a slab in our DFT code (76 atoms): 85 s on 16 vCPUs (Intel Xeon).", "rev-vdW-DF2 single point on a slab in our DFT code, with a search for lower electronic states, 3 runs (76 to 79 atoms): 46 to 772 s each on 16 vCPUs (AMD EPYC, Intel Xeon).", "r²SCAN+rVV10 single point on a slab in our DFT code, with a search for lower electronic states, 2 runs (76 to 79 atoms): 208 to 272 s each on 16 vCPUs (AMD EPYC).", "optB88-vdW single point on a slab in our DFT code, with a search for lower electronic states, 2 runs (76 to 79 atoms): 71 to 217 s each on 16 vCPUs (AMD EPYC, Intel Xeon).", "RPBE single point on a slab in our DFT code, with a search for lower electronic states, 2 runs (76 to 79 atoms): 78 to 118 s each on 16 vCPUs (AMD EPYC, Intel Xeon).", "searches for saddles and their ends with a learned potential, and not DFT (79 atoms): 16 s on one shared H100.", "rev-vdW-DF2 force constants of an adsorbate by finite differences in our DFT code (79 atoms): 1,240 s on 16 vCPUs (Intel Xeon)."]}